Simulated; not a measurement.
{"formula": "Sc4RuCu2Al", "space_group": "R-3m", "property": "relaxed structure and formation energy", "method": {"name": "r²SCAN", "program": "dft", "known_error": "On alloys and other crystals with few anions or none in our tests, it missed measured formation enthalpies by 0.05 eV per atom and volumes by 1.5% on average. Its competing phases and elements may have used any of our builds. Put on one zero, their energies agreed within 0.13 meV per atom in nine of ten, but about one magnetic run in fifty ended in another state."}, "notes": ["A learned potential took the relaxation's first steps, and DFT finished it. No distortion of lower symmetry was looked for, except any that an order of spins or orbitals brings, so the crystal may be unstable against one.", "The hull is built from a list of measured and predicted phases of these elements, in the same method. Most of those were relaxed by a learned potential and then loosely by DFT, which in a few left the potential's cell as it was.", "In our tests the cohesive energies of 22 transition metals missed by 0.4 eV per atom on average, and a compound carries its elements' errors in proportion.", "The states at the Fermi level are averaged over about 0.1 eV.", "A label such as Sc1 counts that element's sites, in the structure's order.", "The formation energy is relative to hcp Sc (ferromagnetic in r²SCAN, unlike the real metal; the moments lower that metal by about 40 meV per Sc atom), hcp Ru, fcc Cu and fcc Al.", "Our list of phases has no other structure of this formula, so none was compared."], "values": {"formation_energy_eV_per_atom": -0.428, "energy_above_hull_meV_per_atom": 17, "cohesive_energy_eV_per_atom": 4.65, "band_gap_eV": 0.0, "states_at_fermi_level_per_eV_per_atom": 0.56, "unenhanced_sommerfeld_coefficient_mJ_per_K2_per_mol_of_atoms": 1.33, "density_g_per_cm3": 5.17, "volume_Å3_per_atom": 17.46, "magnetic_order": "none", "dimensions_of_bonding": 3, "is_polar": false, "nearest_neighbours_Å": {"Sc–Ru": 2.68, "Sc–Cu": 2.74, "Sc–Al": 2.89}, "neighbours": {"Sc1": "1 Ru at 2.68 Å, 4 Cu (3 at 2.74 and 1 at 2.85 Å), 3 Al at 2.89 Å and 6 Sc (3 at 3.25 and 3 at 3.46 Å)", "Sc2": "3 Ru at 2.79 Å, 4 Cu (1 at 2.86 and 3 at 2.93 Å), 1 Al at 2.96 Å and 6 Sc (3 at 3.14 and 3 at 3.25 Å)", "Ru": "8 Sc (2 at 2.68 and 6 at 2.79 Å) [cube]", "Cu": "8 Sc at 2.74 to 2.93 Å and 3 Al at 3.19 Å", "Al": "8 Sc (6 at 2.89 and 2 at 2.96 Å) and 6 Cu at 3.19 Å"}, "shortest_distances_of_other_pairs_Å": {"Ru–Cu": 3.35}, "lowest_mixture_of_other_formulas": [{"formula": "Sc2RuAl", "space_group": "P4/mmm", "share_of_atoms": 0.5, "formation_energy_eV_per_atom": -0.622, "structure_is_by_analogy": true}, {"formula": "ScCu", "space_group": "Pm-3m", "share_of_atoms": 0.5, "formation_energy_eV_per_atom": -0.27, "structure_is_from": "the Materials Project"}], "energy_above_that_mixture_meV_per_atom": 17}, "structure": {"cell": {"a": 4.618, "c": 22.687}, "sites": [["Sc", "6c", 0, 0, 0.1181], ["Sc", "6c", 0, 0, 0.3697], ["Ru", "3a", 0, 0, 0], ["Cu", "6c", 0, 0, 0.2438], ["Al", "3b", 0, 0, 0.5]], "relaxed_in": "r²SCAN", "before_relaxation": {"source": "a calculated one from the Alexandria database", "space_group": "R-3m", "cell": {"a": 4.644, "c": 22.834}, "sites": [["Sc", "6c", 0, 0, 0.1183], ["Sc", "6c", 0, 0, 0.3699], ["Ru", "3a", 0, 0, 0], ["Cu", "6c", 0, 0, 0.2438], ["Al", "3b", 0, 0, 0.5]]}}, "notes_on_the_results": {"notes": ["No lower state came from starting with parallel or opposed spins."]}, "run_times": {"relaxation_and_ground_state": ["The learned potential PET-MAD, first guess at the structure, which DFT may not use (8 atoms): 15 s on 4 vCPUs (Intel Xeon).", "r²SCAN single point, 11 runs: from 9 s (8 atoms, 256 k-points, light settings) to 28 s (16 atoms, 128 k-points, spin-polarised, light settings) on 4 vCPUs (AMD EPYC), summing to 2.8 min.", "r²SCAN relaxation (8 atoms, 256 k-points, 5 steps): 14 s on 4 vCPUs (AMD EPYC).", "r²SCAN single point with band energies (8 atoms, 392 k-points, bands at 154 k-points): 21 s on 4 vCPUs (AMD EPYC).", "Together these used 15 vCPU-minutes."]}}